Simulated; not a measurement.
{"formula": "Sc2MgSn2", "space_group": "P4/mbm", "property": "orbital make-up of the electronic states", "method": {"name": "r²SCAN, with Löwdin's projections of the states", "program": "our DFT code", "known_error": "In our tests on 61 crystals, our DFT code and VASP agreed within 0.05 eV on a centre and 1 point on a share nine times in ten, but another choice of orbitals often changes a share by 10 to 60% of itself, and typically moves a centre by 0.1 eV, or by 0.3 for an early metal's d and 0.7 for a metal's p."}, "notes": ["Our DFT code projects the states on free atoms' orbitals, made orthogonal by Löwdin's method, and our own script averages over energy, so counts and shares are approximate.", "A shell's centre is the mean energy of the middle 80% of its filled states, over all its element's atoms, and its marks are the means around their 10% and 90% points. Its count includes its share of the bonds, so a formally empty shell has one too.", "Energies are from the Fermi level, and states are counted down to −17 eV. A shell may have gaps between its marks, so its centre is a mean and needn't be a level. Weight in a distant band can pull a mark far out, and the centre too.", "Densities of states are of both spins, and are converged to about 5%, except beside narrow peaks and in dips. Those at the Fermi level are averaged over about 0.1 eV, so beside a steep edge they take in its tail.", "The rest of the states lies in shells that aren't named, such as most elements' outer s, or in no orbital, as between the atoms. Most metals' empty p shells aren't projected on, so their neighbours' counts and shares take in part of that weight.", "The d shell of Sc is wide enough to take in part of the neighbours' states, so its weight in the filled states and at the Fermi level can be too high.", "These states are calculated without spin–orbit coupling, which would split Sn 5p."], "structure": {"cell": {"a": 7.443, "c": 4.205}, "sites": [["Sc", "4g", 0.1728, 0.6728, 0], ["Mg", "2b", 0, 0, 0.5], ["Sn", "4h", 0.3666, 0.8666, 0.5]], "relaxed_in": "r²SCAN", "starting_structure": "a calculated one from the Alexandria database"}, "values": {"filled_shells": {"Sc 3d": {"electrons_per_atom": 2.0, "centre_eV": -1.6, "lower_mark_eV": -5.1, "upper_mark_eV": -0.3}, "Sn 5s": {"electrons_per_atom": 1.5, "centre_eV": -7.98, "lower_mark_eV": -9.7, "upper_mark_eV": -4.5}, "Sn 5p": {"electrons_per_atom": 3.4, "centre_eV": -2.82, "lower_mark_eV": -5.5, "upper_mark_eV": -1.0}}, "states_at_the_fermi_level_per_eV_per_atom": 0.37, "mean_states_per_eV_per_atom_in_ranges_from_the_fermi_level": {"−1.5 to 0 eV": 0.51, "−0.3 to 0 eV": 0.36, "0 to 0.3 eV": 0.42, "0 to 1.5 eV": 0.75}, "shares_at_the_fermi_level_percent": {"Sc 3d": 71, "Sn 5p": 18, "Sn 5s": 1, "the rest": 10}, "states_at_the_fermi_level_per_eV_per_atom_of_its_element": {"Sc 3d": 0.66, "Sn 5s": 0.005, "Sn 5p": 0.16}}, "ground_state": {"method": "r²SCAN", "program": "our DFT code", "energy_above_hull_meV_per_atom": 49, "magnetic_order": "none"}, "notes_on_the_results": {"notes": ["Within 1.5 eV of the Fermi level the density of states, per eV and atom and averaged over about 0.1 eV, is highest (1.39) at +1.10 eV. It stays above half of that from +0.73 to +1.28 eV. Within 1.5 eV of the Fermi level it is lowest (0.35) at −0.10 eV."]}, "run_times": {"this_property": ["Our DFT code, r²SCAN single point with density of states (10 atoms, 225 k-points, 1,296-point k-mesh for the density of states): 20 s on 16 vCPUs (AMD EPYC)."]}}